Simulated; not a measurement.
{"formula": "CeP2O6F2", "space_group": "P-3m1", "property": "orbital make-up of the electronic states", "method": {"name": "r²SCAN+rVV10, with Löwdin's projections of the states", "program": "our DFT code", "known_error": "In our tests on 61 crystals, our DFT code and VASP agreed within 0.05 eV on a centre and 1 point on a share nine times in ten, but another choice of orbitals often changes a share by 10 to 60% of itself, and typically moves a centre by 0.1 eV, or by 0.3 for an early metal's d and 0.7 for a metal's p."}, "notes": ["Our DFT code projects the states on free atoms' orbitals, made orthogonal by Löwdin's method, and our own script averages over energy, so counts and shares are approximate.", "A shell's centre is the mean energy of the middle 80% of its filled states, over all its element's atoms, and its marks are the means around their 10% and 90% points. Its count includes its share of the bonds, so a formally empty shell has one too.", "What a shell has below the lowest energy that is counted, as in the 2s bands of N, O and F, is left out, so its count can be short.", "Energies are from the valence-band top, and states are counted down to −12 eV. A shell may have gaps between its marks, so its centre is a mean and needn't be a level. Weight in a distant band can pull a mark far out, and the centre too.", "The shares of the highest filled and the lowest empty state are means over any states that are degenerate with them. Those within 0.3 eV can differ, since a flatter band nearby can outweigh that state.", "The rest of the states lies in shells that aren't named, such as most elements' outer s, or in no orbital, as between the atoms. Most metals' empty p shells aren't projected on, so their neighbours' counts and shares take in part of that weight.", "The d shell of Ce is wide enough to take in part of the neighbours' states, so its weight in the filled states can be too high.", "These states are calculated without spin–orbit coupling, which would split Ce 4f.", "The remaining notes are on the crystal's structure and ground state.", "The gap in r²SCAN+rVV10 is typically 20 to 30% too narrow, by our tests."], "caution": "The crystal's structure or ground state is in some doubt; see the notes after the results.", "structure": {"cell": {"a": 5.784, "c": 5.218}, "sites": [["Ce", "1a", 0, 0, 0], ["P", "2d", "1/3", "2/3", 0.3077], ["O", "6i", 0.1875, 0.8125, 0.2318], ["F", "2d", "1/3", "2/3", 0.6057]], "relaxed_in": "r²SCAN+rVV10", "starting_structure": "a calculated one, made by putting other elements into a structure from the Materials Project or the Crystallography Open Database and relaxing it with the learned potential PET-OMat"}, "values": {"filled_shells": {"Ce 5d": {"electrons_per_atom": 1.4, "centre_eV": -3.75, "lower_mark_eV": -7.1, "upper_mark_eV": -1.3}, "Ce 4f": {"electrons_per_atom": 0.8, "centre_eV": -2.0, "lower_mark_eV": -4.6, "upper_mark_eV": -0.5}, "P 3p": {"electrons_per_atom": 1.0, "centre_eV": -4.97, "lower_mark_eV": -6.6, "upper_mark_eV": -2.3}, "O 2p": {"electrons_per_atom": 4.8, "centre_eV": -2.43, "lower_mark_eV": -5.7, "upper_mark_eV": -0.6}, "F 2p": {"electrons_per_atom": 5.5, "centre_eV": -4.87, "lower_mark_eV": -7.8, "upper_mark_eV": -2.5}}, "shares_within_0.3_eV_of_the_valence_band_top_percent": {"O 2p": 97, "Ce 4f": 2, "the rest": 1}, "shares_within_0.3_eV_of_the_conduction_band_bottom_percent": {"Ce 4f": 96, "O 2p": 3}, "shares_of_the_highest_filled_state_percent": {"O 2p": 100}, "shares_of_the_lowest_empty_state_percent": {"Ce 4f": 100}}, "ground_state": {"method": "r²SCAN+rVV10", "program": "our DFT code", "energy_above_hull_meV_per_atom": 0, "magnetic_order": "none"}, "notes_on_the_results": {"notes": ["The remaining notes are on the crystal's structure and ground state.", "The crystal's relaxation moved far from the starting structure."]}, "run_times": {"this_property": ["Our DFT code, r²SCAN+rVV10 single point with density of states (11 atoms, 5×5×5 k-mesh, 11×11×11 k-mesh for the density of states): 13 s on 16 vCPUs (Intel Xeon)."]}}